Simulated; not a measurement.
{"formula": "Sr4Fe4O11", "space_group": "Pnnm", "property": "a calculation that gave no result", "of": {"calculation": "magnetocrystalline anisotropy", "settings": {"functional": "r2SCAN", "self-consistent": false}}, "method": {"name": "magnetocrystalline anisotropy, for the crystal as relaxed in r²SCAN+U (U = 2.5 eV on Fe)", "program": "dft"}, "notes": ["The remaining notes are on the crystal's structure and ground state.", "In our tests on oxides, the gap in r²SCAN with a U missed measured ones by 0.5 eV on average, and was about as often too wide as too narrow.", "r²SCAN+U can choose the wrong magnetic order, or give one to a crystal that really has none."], "caution": "The crystal's structure or ground state is in some doubt; see the notes after the results.", "structure": {"cell": {"a": 5.489, "b": 10.944, "c": 7.765}, "sites": [["Sr", "8h", 0.2354, 0.1274, 0.2574], ["Fe", "4g", 0.2395, 0.8672, 0], ["Fe", "4g", 0.2419, 0.3765, 0], ["O", "2a", 0, 0, 0], ["O", "2b", 0, 0, 0.5], ["O", "2c", 0, 0.5, 0], ["O", "4g", -0.0097, 0.2571, 0], ["O", "4g", 0.4768, 0.2404, 0], ["O", "8h", 0.2281, 0.3872, 0.2604]], "relaxed_in": "r²SCAN+U (U = 2.5 eV on Fe)", "starting_structure": "a calculated one from the Materials Project"}, "ground_state": {"method": "r²SCAN+U", "program": "dft", "energy_above_hull_meV_per_atom": 26, "magnetic_order": "antiferromagnetic"}, "notes_on_the_results": {"notes": ["The anisotropy is not settled, since the spins' response to spin–orbit coupling comes out unstable. An unstable response may be the method's fault, or the calculated collinear order may be no minimum.", "The remaining notes are on the crystal's structure and ground state.", "The crystal lies 26 meV per atom above another structure of this formula, a measured one (COD 1521171) in space group Cmmm."]}, "run_times": {"this_calculation": ["r²SCAN single point with force-theorem magnetic anisotropy, stopped by an error, 3 runs (38 atoms, 32 k-points, spin-polarised): 2.4 to 5.6 min each on 16 vCPUs (Intel Xeon), summing to 11 min."]}}